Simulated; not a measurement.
{"formula": "Ag3VSeS3", "space_group": "R3m", "property": "refractive index and optical absorption", "method": {"name": "r²SCAN+rVV10 by independent particles, moved to HSE06's gap, without excitons, local fields, phonons or spin–orbit coupling", "program": "dft", "known_error": "In our tests on 54 crystals with direct gaps over 1.2 eV, it missed the refractive index measured below the gap by 3% on average, while Abbe numbers were about a quarter too high, and absorption near the edge was often only half the measured."}, "notes": ["The onsets share the error of HSE06's gap. In our tests on nine compounds of Cu with an early transition metal, HSE06 was usually too wide, by 0.3 eV on average, and in two such oxides of Ag it was within 0.25.", "Coordinates of k are in the reciprocal axes of the conventional cell.", "The remaining notes are on the crystal's structure and ground state.", "r²SCAN+rVV10 puts Cu's and Ag's filled d levels too high, so such a compound's gap is typically 0.6 to 1.1 eV too narrow, and can close."], "caution": "Some of these results are doubtful; see the notes after them.", "values": {"refractive_index_at_long_wavelengths": 2.48, "electronic_permittivity": 6.16, "refractive_index_at_589_nm": 3.06, "refractive_index_at_589_nm_by_polarisation": {"across c": 3.04, "along c": 3.09}, "birefringence_at_long_wavelengths": 0.009, "birefringence_at_589_nm": 0.048, "abbe_number": null, "onset_of_direct_absorption_at_1_per_μm_eV": 2.1, "onset_above_band_gap_eV": 0.41, "onset_of_direct_absorption_at_10_per_μm_eV": 2.36, "direct_absorption_at_589_nm_per_μm": 1.1, "efficiency_of_an_ideal_solar_cell_0.5_μm_thick_by_direct_absorption_percent": 16.1}, "structure": {"cell": {"a": 8.577, "c": 9.94}, "sites": [["Ag", "9b", 0.1675, 0.8325, 0], ["V", "3a", 0, 0, 0.1646], ["Se", "3a", 0, 0, 0.4075], ["S", "9b", 0.1921, 0.8079, 0.7553]], "relaxed_in": "r²SCAN+rVV10", "starting_structure": "a calculated one from the Open Quantum Materials Database"}, "ground_state": {"method": "r²SCAN+rVV10", "program": "dft", "energy_above_hull_meV_per_atom": 81, "magnetic_order": "none"}, "notes_on_the_results": {"notes": ["Every transition is moved up by 0.86 eV, which makes the least direct gap 1.93 eV, as in HSE06. The band gap in HSE06 is 1.69 eV, and without phonons nothing is absorbed between the two.", "The transition across r²SCAN+rVV10's least direct gap, at the zone-boundary point k = (0.5, 0.5, 0), is forbidden or nearly so: its Kane energy 2|p|²/m is under 0.01 eV. The first transition at that point whose mean Kane energy is 1 eV or more lies 2.68 eV higher.", "The polarisations' onsets lie close together: their spread, from where one reaches 1 per μm to where all do, is 0.02 eV.", "Up to 9 eV, the mean ε₂, smoothed, has peaks of 5.6 at 2.6 eV, 5.5 at 3.3 eV, 6.9 at 4.4 eV and 5.2 at 8.0 eV.", "Light of 589 nm lies above the direct gap, so the index there is the real part of a complex one, which we haven't tested and which can change fast with the wavelength. The mean index rises by 0.4791 from 656 to 486 nm, for an Abbe number of 4.3, which doesn't count, since the crystal absorbs at or near those wavelengths.", "Sunlight (AM1.5G) offers 22.8 mA/cm² above the band gap of 1.69 eV, of which a film 500 nm thick on a mirror, with no reflection at its front, absorbs 12.7 by direct transitions. With only the radiative loss of a perfect absorber with that gap, a film's efficiency would be 16.1%."]}, "run_times": {"this_property": ["HSE06 single point with band energies (8 atoms, 108 k-points, bands at 3 k-points): 48 s on 16 vCPUs (AMD EPYC).", "r²SCAN+rVV10 single point with independent-particle optics, 2 runs (8 atoms, 160 k-points): 33 s (1 k-point for the optics, 18 empty bands) and 8.5 min (44 empty bands) on 4 vCPUs (AMD EPYC).", "Together these used 49 vCPU-minutes."]}}